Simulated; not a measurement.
{"formula": "Mg2CdS3", "space_group": "Fdd2", "property": "point defect", "of": {"defect": "S vacancy", "site": ["S", "16b", 0.0077, 0.0814, 0.8751]}, "method": {"name": "HSE06 supercell at one k-point, with the atoms held where r²SCAN left them after a search in PBEsol, and corrected for its size", "program": "VASP 6.6.1, with our DFT code for the band gap and the permittivities, and pydefect 0.10.1 for the correction", "known_error": "Seven anion vacancies' levels were 0.5 eV from measured ones on average."}, "notes": ["Charges from +2 to 0 were calculated, in a supercell of 72 atoms whose images lie 11.5 Å apart. There, at one mean-value k-point, away from Γ, VASP relaxed nine defect structures with PBEsol, and then, with r²SCAN, the best at each charge that the defect held. A relaxation stops, often at its first step in the second functional, once it is predicted to gain under 4 meV more in the first or 8 meV in the second, and that gain is counted. One that runs out of steps may have up to 50 meV left. The size correction (after Kumagai and Oba) uses a static permittivity of 7.0 to 7.1 by axis. Of three sites it is on the one that is lowest at a charge of +2, by 0.24 and 0.26 eV in PBEsol. Its other charges were started only there, and on another site its levels may differ.", "The remaining notes are on the crystal's structure and ground state.", "The gap in r²SCAN is typically 20 to 30% too narrow, by our tests."], "caution": "Some of these results are doubtful; see the notes after them.", "values": {"host_band_gap_eV": 3.57, "stable_charges": [2, 0], "further_charges_may_be_stable": true, "transition_levels": [{"charges": "+2/0", "above_valence_band_eV": 1.85, "below_conduction_band_eV": 1.72}]}, "structure": {"cell": {"a": 8.102, "b": 24.308, "c": 11.464}, "sites": [["Mg", "8a", 0, 0, 0], ["Mg", "8a", 0, 0, 0.4994], ["Mg", "16b", 0.0008, 0.166, 0.4989], ["Cd", "16b", 0.0007, 0.3319, 0.4992], ["S", "16b", 0.0003, 0.2464, 0.3703], ["S", "16b", 0.0077, 0.0814, 0.8751], ["S", "16b", 0.0073, 0.4171, 0.8775]], "relaxed_in": "r²SCAN", "starting_structure": "a calculated one from the Alexandria database"}, "ground_state": {"method": "r²SCAN", "program": "our DFT code", "energy_above_hull_meV_per_atom": 21, "magnetic_order": "none"}, "notes_on_the_results": {"notes": ["VASP then ran HSE06 on three of the defect's structures and on the perfect cell, with the atoms held. Those are the states that were stable in r²SCAN or might become so, and the hybrid hasn't tested any other charge. The valence-band top is the perfect cell's highest level, moved by r²SCAN's step from its k-point to the true top, and the gap of 3.6 eV is HSE06's by our DFT code.", "As the Fermi level rises through the gap, the defect's charge goes from +2 to 0. (+2/0) lies 1.85 eV above the valence-band top and 1.72 eV below the conduction-band bottom. It takes more than one electron at once (negative U), and there the charge +1 lies 0.34 eV higher. No negative state was found to be stable in the gap.", "Counting from the valence-band top, the study from r²SCAN's energies, in the same gap, has (+2/0) at 1.75 eV.", "At a charge of +2, its 2 nearest Mg (at first 2.44 Å away) move about 0.6 Å outwards, and its 2 nearest Cd (at first 2.54 Å away) move about 0.65 Å outwards. At a charge of 0, its 2 nearest Mg (at first 2.44 Å away) move by under 0.05 Å on average, and its 2 nearest Cd (at first 2.54 Å away) move about 0.6 Å inwards.", "No run was made at a negative charge, since the search stops where PBEsol shows no level of the defect's own for more electrons, so such a state isn't ruled out.", "HSE06 often makes so wide a gap too narrow, by a few tenths of an eV or, in the widest, by over 2 eV, so levels may lie further from one edge or both than is given, and one just inside the true gap may be missed."]}, "run_times": {"this_property": ["Our DFT code, r²SCAN single point (24 atoms, 25 k-points): 18 s on 4 vCPUs (Intel Xeon 6975P-C).", "Our DFT code, HSE06 single point (24 atoms, 15 k-points): 1.9 min on 16 vCPUs (Intel Xeon).", "Our DFT code, r²SCAN single point with band energies (24 atoms, 32 k-points, bands at 4 k-points): 29 s on 4 vCPUs (Intel Xeon 6975P-C).", "Our DFT code, r²SCAN DFPT Γ-point phonons, permittivity and Born charges with their ground state (24 atoms, 25 k-points, further k-points of its own for the field's response): 98 s on 16 vCPUs (AMD EPYC).", "pydefect, finite-size charge corrections, 10 runs: 1 to 4 s each on 4 vCPUs, summing to 24 s.", "Its runs, timed or not, include those on the perfect crystal, and the semilocal search for the defect's structures."]}}